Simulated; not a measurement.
{"formula": "La2NiO4", "space_group": "Cmce", "property": "electric field gradients and quadrupole couplings", "method": {"name": "r²SCAN+U (U = 2.4 eV on Ni)", "program": "our DFT code", "known_error": "In our tests on 74 crystals, none a known magnet or with a U, 83 quadrupole couplings lay typically 10% from the measured ones, but small ones can be far off, and in four salts with nearly degenerate d orbitals Fe's Mössbauer splittings were mostly 1.6 to 3 times too large."}, "notes": ["The gradients are for atoms at rest. Vzz is the tensor's principal value of largest size. A coupling is the size of eQVzz/h, for the isotope's tabulated quadrupole moment Q (Stone, IAEA, INDC(NDS)-0833, 2021). A site's number counts its element's sites in the structure's order.", "The gradient at Ni is less sure than the known error says. In our repeats of gradients over 0.3 × 10²¹ V/m² that passed our other checks, our DFT code's and VASP's sizes differed by over a quarter at 17 of 48 sites of Ni and 12 of 44 of Ir, against 4% of all others.", "The gradients are those of the magnetic state, whose order, uneven filling of the orbitals or slight distortion can give a site a gradient or an asymmetry that the structure's symmetry forbids. Where it makes a site's atoms differ, the largest is given. An NQR line leaves out the hyperfine field of that order, which would split it.", "The remaining notes are on the crystal's structure and ground state.", "In our tests on oxides of divalent Mn or Ni, the gap in r²SCAN with a U was mostly too narrow, by up to 1.8 eV.", "r²SCAN+U can choose the wrong magnetic order, or give one to a crystal that really has none."], "caution": "Some of these results are doubtful; see the notes after them.", "values": {"sites": {"La": {"Vzz_1e21_V_per_m2": -14.8, "asymmetry": 0.17, "Vzz_axis": "at 32° to its shortest bond (to O)", "isotope": "139La", "quadrupole_coupling_size_MHz": 73.8, "highest_NQR_line_MHz": 15.8}, "Ni": {"Vzz_1e21_V_per_m2": 10.2, "asymmetry": 0.02, "isotope": "61Ni", "quadrupole_coupling_size_MHz": 39.8, "highest_NQR_line_MHz": 19.9}, "O1": {"Vzz_1e21_V_per_m2": 3.88, "asymmetry": 0.14, "isotope": "17O", "quadrupole_coupling_size_MHz": 2.4, "highest_NQR_line_MHz": 0.718}, "O2": {"Vzz_1e21_V_per_m2": -0.96, "asymmetry": 0.84, "isotope": "17O", "quadrupole_coupling_size_MHz": 0.592, "highest_NQR_line_MHz": 0.161}}}, "structure": {"cell": {"a": 5.475, "b": 12.445, "c": 5.609}, "sites": [["La", "8f", 0, 0.1366, 0.4873], ["Ni", "4a", 0, 0, 0], ["O", "8e", 0.25, 0.4866, 0.25], ["O", "8f", 0, 0.1778, 0.0526]], "relaxed_in": "r²SCAN+U (U = 2.4 eV on Ni)", "starting_structure": "a measured one from the Crystallography Open Database"}, "ground_state": {"method": "r²SCAN+U", "program": "our DFT code", "energy_above_hull_meV_per_atom": 10, "magnetic_order": "antiferromagnetic"}, "notes_on_the_results": {"notes": ["Where the asymmetry is near 1, Vzz's sign and axis say little."]}, "run_times": {"this_property": ["Our DFT code, r²SCAN+U single point with electric field gradients (14 atoms, 200 k-points, spin-polarised): 22 s on 16 vCPUs (AMD EPYC)."]}}